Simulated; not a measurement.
{"formula": "LiTlPbO4", "space_group": "Imma", "property": "spin–orbit splittings at the band edges", "method": {"name": "r²SCAN with spin–orbit coupling", "program": "dft", "known_error": "In our tests on 11 semiconductors with no atom heavier than tellurium, r²SCAN's split-off energies were typically 5% under the measured ones (in Carrier and Wei, arXiv:cond-mat/0403409), while its gaps are usually too narrow, and its spin splittings have had only one test against measurement (Sakano et al., arXiv:1205.3005)."}, "notes": ["The bands, and so the gap, were made self-consistent with spin–orbit coupling, with no atom moved.", "The crystal has an inversion, which with time reversal keeps every level twofold, so no band's spins are split.", "The remaining notes are on the crystal's structure and ground state.", "The gap in r²SCAN is typically 20 to 30% too narrow, by our tests."], "values": {"r²SCAN_gap_without_the_coupling_eV": 1.1, "r²SCAN_gap_with_the_coupling_eV": 1.1, "valence_top_at": "Γ", "conduction_bottom_at": "Γ", "valence_spin_splitting_meV": 0, "valence_spin_splitting_coefficient_α_eV_Å": 0, "conduction_spin_splitting_meV": 0, "conduction_spin_splitting_coefficient_α_eV_Å": 0}, "structure": {"cell": {"a": 6.543, "b": 6.583, "c": 9.321}, "sites": [["Li", "4e", 0, 0.25, 0.6122], ["Tl", "4a", 0, 0, 0], ["Pb", "4c", 0.25, 0.25, 0.25], ["O", "8h", 0, 0.0235, 0.2471], ["O", "8i", 0.2378, 0.25, 0.0164]], "relaxed_in": "r²SCAN", "starting_structure": "a calculated one from the Alexandria database"}, "ground_state": {"method": "r²SCAN", "program": "dft", "energy_above_hull_meV_per_atom": 24, "magnetic_order": "none"}, "notes_on_the_results": {"notes": ["Without the coupling, neither edge is a threefold level that lies clear of the other bands, so no split-off energy is given."]}, "run_times": {"this_property": ["r²SCAN+SOC single point with band energies (14 atoms, 48 k-points, with a search for the band edges over many further k-points): 11 s on 16 vCPUs (AMD EPYC)."]}}